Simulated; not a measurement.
{"formula": "La5Gd3O12", "space_group": "P1", "property": "piezoelectric response", "method": {"name": "r²SCAN, from the Berry phases and stresses of strained cells, the Born charges and the vibrations at Γ, at 0 K, with those charges from Berry phases, and with the electronic permittivity in HSE06, in its magnetic order", "program": "dft", "known_error": "In our tests of r²SCAN on three crystals like wurtzite, d₃₃ was 2 to 20% from the measured one, and a soft crystal's coefficients, or those whose electrons' and atoms' parts largely cancel, can be much further off; none of those tests was on a magnet."}, "notes": ["Perturbation theory here doesn't take r²SCAN with spin, so the electronic permittivity, on which k² and g rest in part, is HSE06's. In our tests HSE06's electronic permittivity was 5% below the measured one in MnO, and 7 to 25% below PBEsol+U's in four oxides.", "The coefficients are the independent ones of one domain, in Voigt's notation, with x along a and y in the plane of a and b. e is for a held strain, and d for a free crystal. Both change sign in the inverted crystal.", "The remaining notes are on the crystal's structure and ground state.", "The gap in r²SCAN is typically 20 to 30% too narrow, by our tests.", "r²SCAN can choose the wrong magnetic order, or give one to a crystal that really has none."], "caution": "The crystal's structure or ground state is in some doubt; see the notes after the results.", "values": {"largest_longitudinal_e_C_per_m2": 0.13, "largest_longitudinal_d_pC_per_N": 0.7, "largest_shear_d_pC_per_N": 0.7, "size_of_hydrostatic_d_pC_per_N": 0.7, "largest_longitudinal_g_mV_m_per_N": 4.6, "largest_thickness_coupling_k2_percent": 0.1, "largest_shear_thickness_coupling_k2_percent": 0.0, "largest_clamped_film_e31f_C_per_m2": 0.04, "largest_harvesting_figure_GPa": 0.01, "e_C_per_m2": {"e11": -0.12, "e12": -0.04, "e13": -0.06, "e14": 0.0, "e15": 0.0, "e16": -0.01, "e21": -0.02, "e22": -0.03, "e23": -0.03, "e24": -0.02, "e25": -0.02, "e26": -0.02, "e31": -0.03, "e32": -0.04, "e33": -0.06, "e34": -0.01, "e35": -0.01, "e36": -0.01}, "d_pC_per_N": {"d11": -0.6, "d12": 0.1, "d13": 0.0, "d14": -0.1, "d15": -0.1, "d16": -0.2, "d21": 0.0, "d22": -0.2, "d23": -0.1, "d24": -0.3, "d25": -0.3, "d26": -0.4, "d31": 0.0, "d32": -0.1, "d33": -0.3, "d34": -0.2, "d35": -0.1, "d36": -0.1}}, "structure": {"cell": {"a": 9.636, "b": 9.663, "c": 9.665, "alpha": 109.42, "beta": 109.34, "gamma": 109.43}, "sites": [["La", "1a", 0, 0, 0], ["La", "1a", 0.0011, 0.5035, 0.5103], ["La", "1a", 0.2249, 0.7523, 0.9771], ["La", "1a", 0.2512, 0.47, 0.2298], ["La", "1a", 0.4983, 0.4943, 0.0012], ["La", "1a", 0.5083, 0.0131, 0.5176], ["La", "1a", 0.7235, 0.7509, 0.4815], ["La", "1a", 0.7535, 0.0331, 0.2878], ["La", "1a", 0.7743, 0.25, 0.0316], ["La", "1a", 0.9771, 0.7293, 0.2574], ["Gd", "1a", 0.0337, 0.2824, 0.7562], ["Gd", "1a", 0.253, 0.9751, 0.7284], ["Gd", "1a", 0.2839, 0.2553, 0.5397], ["Gd", "1a", 0.4691, 0.221, 0.2594], ["Gd", "1a", 0.5277, 0.7785, 0.7553], ["Gd", "1a", 0.7481, 0.531, 0.7828], ["O", "1a", 0.0074, 0.7678, 0.036], ["O", "1a", 0.0354, 0.5123, 0.275], ["O", "1a", 0.038, 0.2647, 0.5016], ["O", "1a", 0.2299, 0.2359, 0.2793], ["O", "1a", 0.2362, 0.9858, 0.4755], ["O", "1a", 0.2543, 0.0233, 0.9809], ["O", "1a", 0.2531, 0.2258, 0.7697], ["O", "1a", 0.2676, 0.5336, 0.0121], ["O", "1a", 0.2748, 0.7352, 0.7477], ["O", "1a", 0.4633, 0.7354, 0.4875], ["O", "1a", 0.4729, 0.9697, 0.2443], ["O", "1a", 0.4844, 0.5283, 0.7579], ["O", "1a", 0.5117, 0.4659, 0.2493], ["O", "1a", 0.5194, 0.0343, 0.7762], ["O", "1a", 0.5408, 0.2814, 0.5357], ["O", "1a", 0.7252, 0.2722, 0.267], ["O", "1a", 0.7308, 0.4627, 0.9826], ["O", "1a", 0.7402, 0.767, 0.2363], ["O", "1a", 0.75, 0.9827, 0.0246], ["O", "1a", 0.7629, 0.7518, 0.7376], ["O", "1a", 0.78, 0.0372, 0.5543], ["O", "1a", 0.9544, 0.4812, 0.7371], ["O", "1a", 0.9855, 0.7556, 0.5299], ["O", "1a", 0.9888, 0.2316, 0.9602]], "relaxed_in": "r²SCAN", "starting_structure": "a guess, made by putting other elements into another crystal's structure, and relaxing or resizing it with learned potentials"}, "ground_state": {"method": "r²SCAN", "program": "dft", "energy_above_hull_meV_per_atom": 14, "magnetic_order": "ferrimagnetic", "kind_of_order_is_decided_in_this_method": false}, "notes_on_the_results": {"notes": ["Elastic constants, with the atoms free and no field: C₁₁ = 195, C₁₂ = 90.8, C₁₃ = 92.2, C₂₂ = 194, C₂₃ = 97.1, C₃₃ = 196, C₄₄ = 50.4, C₅₅ = 44.6 and C₆₆ = 43.6 GPa, among others.", "The longitudinal e is largest in size along (x, y, z) = (0.90, 0.29, 0.32), at −0.13 C/m². Of that, +0.01 comes from the electrons with the atoms held, and −0.14 from the atoms' shifts.", "A plate's most nearly longitudinal thickness vibration has a coupling k² of up to 0.1%, with the plate's normal along (x, y, z) = (0.90, 0.31, 0.31). Along it, the static permittivity with the cell held is 16.4, and the stiffness against stretching is 192 GPa. A shear thickness vibration's k² is under 0.1% in any cut.", "In a film that its substrate holds in the plane, the transverse coefficient e₃₁,f, which is the charge on its faces for a stretch in the plane, is up to 0.04 C/m² in size, with the film's normal along (x, y, z) = (0.59, −0.44, 0.67). The harvesting figure e₃₁,f²/ε is under 0.1 GPa.", "In size, the largest longitudinal d is 0.7 pC/N, along (x, y, z) = (0.97, 0.22, 0.14). The largest voltage coefficient g of a plate with electrodes on its faces, which is d over the free crystal's permittivity, both along its normal, is 4.6 mV m/N, along (x, y, z) = (0.96, 0.23, 0.15). The largest shear coefficient of any cut is 0.7 pC/N in size, with the field along (x, y, z) = (−0.64, 0.59, 0.49), and the shear in a plane that contains the field. The hydrostatic coefficient, which is the polarisation that an equal pressure on all sides gives, is 0.7 pC/N in size.", "For comparison, the crystal was relaxed again and calculated wholly in PBEsol. Its volume there is 2.4% smaller. Its gap on the k-mesh is then 3.29 eV. That gives a largest longitudinal e of 0.13 C/m² and d of 0.7 pC/N. That relaxation, and any run in PBEsol with phonons or Berry phases, count in this record's times, but not in its values.", "The remaining notes are on the crystal's structure and ground state.", "The magnetic order is undecided, since the lowest states are too close to rank with confidence.", "The gap depends on the order: in r²SCAN and on the same k-points, another state, with opposed spins and no net moment, has a gap that is 0.06 eV wider."]}, "run_times": {"this_property": ["r²SCAN finite-difference Γ-point phonons with their ground state (40 atoms, 18 k-points, spin-polarised): 2.7 h on 16 vCPUs (Intel Xeon).", "r²SCAN single point with Berry-phase polarisation, 254 runs (40 atoms, 3×3×3 k-mesh, spin-polarised): 42 s to 2.3 min each on 16 vCPUs, summing to 4.8 h.", "HSE06 single point (40 atoms, 8 k-points, spin-polarised): 2.5 min on 16 vCPUs (AMD EPYC).", "HSE06 DFPT permittivity and Born charges with their ground state (40 atoms, 8 k-points, further k-points of its own for the field's response, spin-polarised): 21 min on 32 vCPUs (AMD EPYC).", "PBEsol single point, 2 runs (40 atoms, spin-polarised): 28 s (18 k-points) and 87 s (4×4×4 k-mesh) on 16 vCPUs (AMD EPYC).", "PBEsol relaxation (40 atoms, 18 k-points, spin-polarised, 6 steps): 49 s on 16 vCPUs (AMD EPYC).", "PBEsol single point with band energies, 3 runs (40 atoms, 4×4×4 k-mesh, spin-polarised): from 1.7 min (bands at 15 k-points) to 4.5 min (bands at 81 k-points) on 16 vCPUs (AMD EPYC), summing to 8.0 min.", "PBEsol DFPT Γ-point phonons, permittivity and Born charges with their ground state (40 atoms, 18 k-points, further k-points of its own for the field's response, spin-polarised): 41 min on 16 vCPUs (AMD EPYC).", "PBEsol single point with Berry-phase polarisation, 13 runs (40 atoms, 3×3×3 k-mesh, spin-polarised): 27 to 53 s each on 16 vCPUs (AMD EPYC), summing to 8.8 min.", "Together these used 149 vCPU-hours."]}}